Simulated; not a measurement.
{"formula": "HfRh6Ge4", "space_group": "P-6m2", "property": "orbital make-up of the electronic states", "method": {"name": "r²SCAN, with Löwdin's projections of the states", "program": "our DFT code", "known_error": "In our tests on 61 crystals, our DFT code and VASP agreed within 0.05 eV on a centre and 1 point on a share nine times in ten, but another choice of orbitals often changes a share by 10 to 60% of itself, and typically moves a centre by 0.1 eV, or by 0.3 for an early metal's d and 0.7 for a metal's p."}, "notes": ["Our DFT code projects the states on free atoms' orbitals, made orthogonal by Löwdin's method, and our own script averages over energy, so counts and shares are approximate.", "A shell's centre is the mean energy of the middle 80% of its filled states, over all its element's atoms, and its marks are the means around their 10% and 90% points. Its count includes its share of the bonds, so a formally empty shell has one too.", "Energies are from the Fermi level, and states are counted down to −12 eV, or −17 for Hf 5d, Ge 4s and Ge 4p. A shell may have gaps between its marks, so its centre is a mean and needn't be a level. Weight in a distant band can pull a mark far out, and the centre too.", "Densities of states are of both spins, and are converged to about 5%, except beside narrow peaks and in dips. Those at the Fermi level are averaged over about 0.1 eV, so beside a steep edge they take in its tail.", "The rest of the states lies in shells that aren't named, such as most elements' outer s, or in no orbital, as between the atoms. Most metals' empty p shells aren't projected on, so their neighbours' counts and shares take in part of that weight.", "These states are calculated without spin–orbit coupling, which would split Hf 5d."], "values": {"filled_shells": {"Hf 5d": {"electrons_per_atom": 2.7, "centre_eV": -2.92, "lower_mark_eV": -7.0, "upper_mark_eV": -0.7}, "Rh 4d": {"electrons_per_atom": 8.4, "centre_eV": -2.87, "lower_mark_eV": -5.3, "upper_mark_eV": -1.1}, "Ge 4s": {"electrons_per_atom": 1.3, "centre_eV": -9.69, "lower_mark_eV": -11.2, "upper_mark_eV": -4.4}, "Ge 4p": {"electrons_per_atom": 2.7, "centre_eV": -4.35, "lower_mark_eV": -6.6, "upper_mark_eV": -1.4}}, "states_at_the_fermi_level_per_eV_per_atom": 0.37, "mean_states_per_eV_per_atom_in_ranges_from_the_fermi_level": {"−1.5 to 0 eV": 0.77, "−0.3 to 0 eV": 0.37, "0 to 0.3 eV": 0.43, "0 to 1.5 eV": 0.44}, "shares_at_the_fermi_level_percent": {"Rh 4d": 65, "Ge 4p": 14, "Hf 5d": 12, "Ge 4s": 4, "the rest": 5}, "states_at_the_fermi_level_per_eV_per_atom_of_its_element": {"Hf 5d": 0.49, "Rh 4d": 0.44, "Ge 4s": 0.041, "Ge 4p": 0.14}}, "structure": {"cell": {"a": 7.177, "c": 3.697}, "sites": [["Hf", "1a", 0, 0, 0], ["Rh", "3j", 0.5334, 0.4666, 0], ["Rh", "3k", 0.1929, 0.8071, 0.5], ["Ge", "1c", "1/3", "2/3", 0], ["Ge", "3k", 0.8051, 0.1949, 0.5]], "relaxed_in": "r²SCAN", "starting_structure": "a calculated one, made by putting other elements into a structure from the Materials Project or the Crystallography Open Database and relaxing it with the learned potential PET-OMat"}, "ground_state": {"method": "r²SCAN", "program": "our DFT code", "energy_above_hull_meV_per_atom": 60, "magnetic_order": "none"}, "notes_on_the_results": {"notes": ["Within 1.5 eV of the Fermi level the density of states, per eV and atom and averaged over about 0.1 eV, is highest (1.80) at the lower end of that range. Within 1.5 eV of the Fermi level it is lowest (0.29) at +1.40 eV."]}, "run_times": {"this_property": ["Our DFT code, r²SCAN single point with density of states (11 atoms, 360 k-points, 2,178-point k-mesh for the density of states): 36 s on 16 vCPUs (AMD EPYC)."]}}